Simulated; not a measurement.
{"material": "amorphous Mg₀.₆Al₀.₄O₁.₂ on Si", "family": "amorphous insulators on silicon, germanium and other cubic channels", "design": {"channel": "Si", "host": "Mg", "guest": "Al", "share": 0.4, "nitrogen": 0}, "what": "one cell of amorphous Mg₀.₆Al₀.₄O₁.₂", "formula": "Al24Mg36O72", "method": "Quenched from the melt with the learned potential PET-MAD, which also gave the vibrations, and relaxed with its cell in r²SCAN (our DFT code). The gap with vibrations is from one snapshot, so its difference from the gap at rest is noisy. A gap is at Γ. It passes over one filled level for every 20 anions, and up to as many empty ones that are spread over fewer than ten atoms. The optical permittivity is from r²SCAN in VASP.", "check_against_measurements": {"summary": "This method failed its check, against internal photoemission from one group on 12 channels and photoemission from seven groups on silicon. Between channels, a change in the insulator's conduction edge over the channel's valence edge was 0.68 eV off (root mean square), where 0.5 was allowed and predicting no change gives 0.70. A change of insulator was 0.69 eV off for electrons, against 0.64, and 0.87 for holes, against 0.92. Without silica, both were about twice as far off as predicting no change. Against internal photoemission, the conduction edges of insulators other than silica lay 0.5 eV too low on silicon, on average, and 0.5 eV too high on germanium. Barriers for holes were 0.7 eV too high on average, and Al₂O₃'s and HfO₂'s on silicon 0.9 to 2.3 eV too high. Nine of the alloy channels weren't compared, SiGe among them. The channel's gap, which the barrier for electrons subtracts, is unchecked, as are the density, the permittivity and the bonds.", "properties": {}}, "caveats": ["By our own rule, a cell is partly crystallised if its cations' strongest Bragg peak is over half a perfect crystal's. Glassy ones have 0.15 to 0.4 of it, and some lie between.", "The hybrid's gaps of these glasses can miss those of real films by about 2 eV either way. Silica's is 9.9 eV against a measured 8.9 (Afanas'ev and Stesmans, 2000)."], "quench_ps": 14.4, "partly_crystallised": false, "density_g_cm3": 2.761, "optical_permittivity_zz": 2.678, "gap_ev": {"r2scan": 3.643, "hse06": 4.678, "dielectric_dependent_pbe0": 6.599, "dielectric_dependent_pbe0_with_vibrations": 6.393}, "cations": {"Al": {"anions_around": 4.0, "median_bond_angstrom": 1.766}, "Mg": {"anions_around": 4.528, "median_bond_angstrom": 2.019}}, "largest_force_left_ev_angstrom": 0.028, "structure_from_learned_potential": {"lattice_angstrom": [[11.729, 0.0, 0.0], [0.0, 11.729, 0.0], [0.0, 0.0, 11.729]], "sites_fractional": [["Al", 0.6668, 0.9713, 0.248], ["Al", 0.9891, 0.256, 0.8691], ["Mg", 0.8958, 0.7103, 0.8466], ["O", 0.2926, 0.714, 0.0303], ["O", 0.7872, 0.1635, 0.0904], ["Al", 0.8142, 0.2517, 0.7413], ["Mg", 0.4343, 0.1533, 0.8355], ["Al", 0.299, 0.9642, 0.8658], ["Mg", 0.1817, 0.3448, 0.6364], ["O", 0.3189, 0.8671, 0.3799], ["O", 0.1365, 0.6454, 0.7938], ["Al", 0.6426, 0.1953, 0.1208], ["O", 0.3411, 0.1228, 0.3028], ["O", 0.5323, 0.2012, 0.6889], ["O", 0.3811, 0.9175, 0.1529], ["O", 0.4679, 0.4157, 0.8109], ["O", 0.1767, 0.0011, 0.2146], ["O", 0.6043, 0.9496, 0.7239], ["Mg", 0.3701, 0.3226, 0.0883], ["Mg", 0.8602, 0.5109, 0.2557], ["Al", 0.2919, 0.8351, 0.6314], ["O", 0.7667, 0.3682, 0.6651], ["Mg", 0.6432, 0.5798, 0.161], ["O", 0.8471, 0.7898, 0.7032], ["O", 0.0038, 0.9, 0.373], ["Al", 0.4383, 0.2126, 0.5678], ["Mg", 0.1468, 0.7417, 0.9236], ["O", 0.956, 0.4713, 0.4311], ["O", 0.425, 0.0172, 0.9354], ["Mg", 0.2361, 0.0811, 0.6315], ["O", 0.1832, 0.9311, 0.616], ["Mg", 0.0293, 0.7361, 0.3438], ["O", 0.6603, 0.4984, 0.8082], ["Al", 0.2081, 0.6039, 0.6732], ["Mg", 0.0064, 0.6826, 0.109], ["Mg", 0.5898, 0.3697, 0.703], ["Mg", 0.2333, 0.8551, 0.1026], ["Mg", 0.0038, 0.3122, 0.3509], ["O", 0.1953, 0.3823, 0.8014], ["O", 0.905, 0.6821, 0.2462], ["Al", 0.6379, 0.0837, 0.6606], ["Al", 0.0478, 0.5695, 0.4952], ["O", 0.6328, 0.2119, 0.2675], ["O", 0.785, 0.803, 0.4512], ["Mg", 0.6659, 0.5383, 0.4723], ["Al", 0.8431, 0.7244, 0.5707], ["O", 0.1835, 0.9135, 0.9483], ["O", 0.1363, 0.6165, 0.3826], ["O", 0.5565, 0.9729, 0.3471], ["Mg", 0.1769, 0.1708, 0.2395], ["Mg", 0.8255, 0.976, 0.4601], ["Mg", 0.7895, 0.1236, 0.93], ["O", 0.1043, 0.791, 0.1925], ["Al", 0.3136, 0.9752, 0.2766], ["Mg", 0.0788, 0.5022, 0.8678], ["Al", 0.3932, 0.5229, 0.273], ["O", 0.9806, 0.7842, 0.9739], ["Al", 0.7836, 0.5129, 0.7295], ["O", 0.7089, 0.6081, 0.323], ["O", 0.7358, 0.1297, 0.7639], ["Mg", 0.8543, 0.4377, 0.9728], ["O", 0.7518, 0.7645, 0.9199], ["O", 0.3895, 0.0737, 0.5556], ["Al", 0.05, 0.9257, 0.2346], ["O", 0.5959, 0.0411, 0.1226], ["O", 0.9446, 0.0198, 0.5699], ["Mg", 0.7595, 0.8965, 0.7965], ["O", 0.4903, 0.6182, 0.2209], ["O", 0.3491, 0.5555, 0.6764], ["Al", 0.4974, 0.8434, 0.7226], ["Al", 0.3309, 0.3924, 0.8659], ["O", 0.3587, 0.2592, 0.9292], ["Mg", 0.2818, 0.7006, 0.4179], ["Al", 0.4883, 0.9554, 0.0547], ["O", 0.0146, 0.3734, 0.9571], ["O", 0.9976, 0.1901, 0.2268], ["O", 0.7129, 0.3839, 0.4128], ["Mg", 0.0544, 0.3162, 0.1085], ["O", 0.1734, 0.3179, 0.3418], ["O", 0.9049, 0.2386, 0.4751], ["O", 0.5462, 0.4879, 0.5855], ["O", 0.2637, 0.5432, 0.2035], ["Mg", 0.575, 0.3501, 0.3297], ["O", 0.9473, 0.9738, 0.1327], ["O", 0.5416, 0.8244, 0.0125], ["O", 0.4393, 0.8238, 0.5861], ["O", 0.3427, 0.3355, 0.5701], ["O", 0.9602, 0.2333, 0.7166], ["O", 0.4264, 0.3772, 0.2521], ["Mg", 0.5729, 0.4419, 0.9488], ["Mg", 0.7428, 0.1996, 0.406], ["O", 0.2278, 0.7149, 0.5757], ["O", 0.3709, 0.5444, 0.4221], ["Mg", 0.3314, 0.2882, 0.3735], ["Mg", 0.0139, 0.9717, 0.9606], ["Mg", 0.2108, 0.186, 0.9426], ["O", 0.5686, 0.2957, 0.0411], ["O", 0.4936, 0.2541, 0.4386], ["O", 0.7834, 0.5835, 0.5931], ["Mg", 0.1412, 0.4777, 0.2889], ["Mg", 0.8427, 0.3904, 0.5142], ["O", 0.6967, 0.0871, 0.5259], ["O", 0.1241, 0.4998, 0.602], ["O", 0.8456, 0.9742, 0.918], ["O", 0.7914, 0.0513, 0.303], ["O", 0.8342, 0.2827, 0.8867], ["Mg", 0.4488, 0.707, 0.0886], ["O", 0.2103, 0.2532, 0.0998], ["Mg", 0.4499, 0.9325, 0.4669], ["Mg", 0.5044, 0.1272, 0.3328], ["O", 0.2733, 0.0947, 0.7958], ["Al", 0.7788, 0.7411, 0.31], ["Al", 0.6116, 0.7211, 0.9275], ["O", 0.7311, 0.8414, 0.2048], ["O", 0.0486, 0.1376, 0.9308], ["Mg", 0.5055, 0.5701, 0.7438], ["O", 0.1334, 0.1966, 0.5776], ["O", 0.7747, 0.4936, 0.106], ["Al", 0.9892, 0.1606, 0.5781], ["O", 0.3508, 0.8584, 0.7734], ["Al", 0.3984, 0.4803, 0.5558], ["Al", 0.2464, 0.5735, 0.0597], ["Mg", 0.0457, 0.8908, 0.5394], ["O", 0.0009, 0.4292, 0.2149], ["O", 0.3315, 0.4702, 0.9951], ["Al", 0.884, 0.1017, 0.1887], ["O", 0.5674, 0.6019, 0.0067], ["O", 0.9847, 0.7067, 0.5207], ["O", 0.5511, 0.7225, 0.7888], ["O", 0.1051, 0.5869, 0.0157], ["O", 0.8957, 0.5389, 0.8267], ["Mg", 0.8273, 0.8591, 0.0435]]}, "structure_after_r2scan": {"lattice_angstrom": [[11.998, -0.026, 0.019], [-0.026, 11.569, 0.02], [0.019, 0.02, 11.59]], "sites_fractional": [["Al", 0.6656, 0.965, 0.251], ["Al", 0.9826, 0.2548, 0.8678], ["Mg", 0.8901, 0.715, 0.8447], ["O", 0.2854, 0.7206, 0.036], ["O", 0.7969, 0.1628, 0.0949], ["Al", 0.8171, 0.2481, 0.7335], ["Mg", 0.4759, 0.1839, 0.8866], ["Al", 0.3051, 0.9814, 0.8685], ["Mg", 0.1872, 0.3399, 0.6416], ["O", 0.3165, 0.8695, 0.3829], ["O", 0.1499, 0.641, 0.8022], ["Al", 0.6526, 0.1808, 0.1123], ["O", 0.3368, 0.1273, 0.3043], ["O", 0.5407, 0.2017, 0.686], ["O", 0.3784, 0.9288, 0.1544], ["O", 0.478, 0.4014, 0.8181], ["O", 0.176, 0.0028, 0.216], ["O", 0.6062, 0.9485, 0.724], ["Mg", 0.3246, 0.3524, 0.1078], ["Mg", 0.8466, 0.5035, 0.2409], ["Al", 0.2952, 0.8414, 0.6346], ["O", 0.7682, 0.3668, 0.6591], ["Mg", 0.6353, 0.5836, 0.156], ["O", 0.8462, 0.7944, 0.7], ["O", 0.0075, 0.8986, 0.376], ["Al", 0.4417, 0.2078, 0.5716], ["Mg", 0.1467, 0.7534, 0.9204], ["O", 0.9699, 0.4627, 0.4437], ["O", 0.4323, 0.0253, 0.9391], ["Mg", 0.2357, 0.0846, 0.6382], ["O", 0.1826, 0.9316, 0.6221], ["Mg", 0.027, 0.7323, 0.3446], ["O", 0.6627, 0.4971, 0.8005], ["Al", 0.2194, 0.6023, 0.68], ["Mg", 0.0036, 0.6933, 0.1051], ["Mg", 0.596, 0.3665, 0.697], ["Mg", 0.2332, 0.8655, 0.1028], ["Mg", 0.0049, 0.306, 0.3576], ["O", 0.2057, 0.3686, 0.812], ["O", 0.9039, 0.6764, 0.2425], ["Al", 0.6381, 0.0831, 0.6584], ["Al", 0.0562, 0.5668, 0.5031], ["O", 0.6235, 0.2193, 0.252], ["O", 0.7911, 0.7995, 0.4468], ["Mg", 0.6664, 0.5389, 0.4692], ["Al", 0.8474, 0.7237, 0.5687], ["O", 0.1876, 0.9228, 0.947], ["O", 0.1374, 0.616, 0.3835], ["O", 0.5539, 0.9747, 0.3457], ["Mg", 0.1724, 0.1739, 0.239], ["Mg", 0.8266, 0.9773, 0.4652], ["Mg", 0.7697, 0.134, 0.9291], ["O", 0.104, 0.7913, 0.1918], ["Al", 0.3094, 0.9792, 0.2792], ["Mg", 0.0926, 0.4981, 0.8751], ["Al", 0.3878, 0.5219, 0.276], ["O", 0.9807, 0.7914, 0.9658], ["Al", 0.7843, 0.5127, 0.7233], ["O", 0.7066, 0.6052, 0.3136], ["O", 0.7414, 0.1239, 0.7563], ["Mg", 0.8544, 0.441, 0.9625], ["O", 0.7497, 0.7685, 0.9214], ["O", 0.3847, 0.0716, 0.5591], ["Al", 0.0519, 0.9268, 0.2366], ["O", 0.6036, 0.0302, 0.1206], ["O", 0.9452, 0.0167, 0.5753], ["Mg", 0.7637, 0.9095, 0.7911], ["O", 0.4825, 0.6128, 0.2125], ["O", 0.3549, 0.5464, 0.6856], ["Al", 0.4968, 0.8469, 0.7244], ["Al", 0.3407, 0.3943, 0.8725], ["O", 0.3628, 0.2714, 0.9618], ["Mg", 0.2794, 0.7033, 0.4217], ["Al", 0.488, 0.9517, 0.057], ["O", 0.0083, 0.3762, 0.953], ["O", 0.9971, 0.1809, 0.2351], ["O", 0.7146, 0.3825, 0.4069], ["Mg", 0.0337, 0.3063, 0.1068], ["O", 0.1719, 0.3176, 0.343], ["O", 0.901, 0.2324, 0.4756], ["O", 0.5459, 0.4852, 0.5802], ["O", 0.2602, 0.5236, 0.2004], ["Mg", 0.5706, 0.3507, 0.3329], ["O", 0.9472, 0.9685, 0.1357], ["O", 0.5349, 0.8171, 0.0139], ["O", 0.439, 0.8238, 0.5873], ["O", 0.345, 0.3317, 0.5675], ["O", 0.9612, 0.2344, 0.7143], ["O", 0.4222, 0.3752, 0.2565], ["Mg", 0.5996, 0.4301, 0.9463], ["Mg", 0.738, 0.1973, 0.4031], ["O", 0.2357, 0.7149, 0.5825], ["O", 0.3686, 0.5481, 0.425], ["Mg", 0.3256, 0.2845, 0.3838], ["Mg", 0.0114, 0.9791, 0.9582], ["Mg", 0.2087, 0.2062, 0.9338], ["O", 0.6113, 0.2395, 0.9789], ["O", 0.4973, 0.2467, 0.4394], ["O", 0.7834, 0.5835, 0.5859], ["Mg", 0.1288, 0.4749, 0.2876], ["Mg", 0.8437, 0.3895, 0.5089], ["O", 0.6983, 0.0827, 0.5233], ["O", 0.1361, 0.4985, 0.609], ["O", 0.8421, 0.9854, 0.9195], ["O", 0.7861, 0.0491, 0.304], ["O", 0.8334, 0.2849, 0.8798], ["Mg", 0.4414, 0.688, 0.0684], ["O", 0.1884, 0.2637, 0.0992], ["Mg", 0.4484, 0.9349, 0.4671], ["Mg", 0.499, 0.1295, 0.3189], ["O", 0.2709, 0.111, 0.8014], ["Al", 0.7812, 0.7375, 0.3058], ["Al", 0.6128, 0.7227, 0.9254], ["O", 0.7314, 0.8376, 0.2022], ["O", 0.0492, 0.1438, 0.9344], ["Mg", 0.5091, 0.565, 0.7505], ["O", 0.1316, 0.1956, 0.575], ["O", 0.7543, 0.4796, 0.0923], ["Al", 0.9905, 0.159, 0.5783], ["O", 0.3548, 0.8705, 0.776], ["Al", 0.4003, 0.4789, 0.5573], ["Al", 0.2351, 0.5821, 0.0633], ["Mg", 0.0482, 0.8914, 0.5435], ["O", 0.9863, 0.4215, 0.2177], ["O", 0.3229, 0.4911, 0.987], ["Al", 0.8847, 0.0953, 0.1937], ["O", 0.5685, 0.5946, 0.9967], ["O", 0.9882, 0.7035, 0.5256], ["O", 0.5489, 0.7223, 0.7885], ["O", 0.0973, 0.5877, 0.0235], ["O", 0.8904, 0.5445, 0.8218], ["Mg", 0.8244, 0.8672, 0.0418]]}, "run_times": ["r²SCAN and HSE06 on the channel's crystal in our DFT code (8 atoms): 26 s on 16 vCPUs (Intel Xeon).", "melt, quench and vibrations of the glass with PET-MAD, 6 runs (132 atoms): 1,480 to 3,333 s each on 4 vCPUs (AMD EPYC, Intel Xeon).", "r²SCAN relaxation of the glass in our DFT code, 6 runs (132 atoms): 103 to 296 s each on 16 vCPUs (AMD EPYC).", "levels of the glass in our DFT code, once with HSE06 and twice with dielectric-dependent PBE0, 6 runs (132 atoms): 271 to 443 s each on 16 vCPUs (AMD EPYC).", "melt and quench of the insulator on the channel with PET-MAD, 10 runs (247 atoms): 664 to 3,543 s each on 16 vCPUs (AMD EPYC, Intel Xeon).", "r²SCAN relaxation of the stack in our DFT code, 10 runs (247 atoms): 98 to 469 s each on 16 vCPUs (AMD EPYC, Intel Xeon)."]}